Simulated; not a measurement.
{"material": "amorphous SiO₂/largely crystalline HfO₂ with an oxide layer of 75% Mo and 25% Dy", "family": "dipole layers between amorphous silica and largely crystalline hafnia", "design": {"dopant": "Mo", "codopant": "Dy", "share": 25}, "added_cations_1e14_per_cm2": {"Dy": 1.81, "Mo": 5.44}, "method": "Learned potentials made this structure. NEP89 quenched the two films, and PET-MAD relaxed them, and then, with every mass set to 25 u, melted the middle of the stack at 5000 K, held it at 3200 K for 4.5 ps, cooled it to 1400 K in 9 ps and then to 100 K, and relaxed it. r²SCAN in our DFT code at 500 eV (PAW, Γ point, dipole correction) then relaxed it for up to 12 steps, towards 0.12 eV/Å. Atoms tagged 0 stayed where the potentials put them, and those tagged 2 moved as one body. The undoped stacks' and crystalline oxides' values were calculated beforehand in our DFT code, with the same PAW files. A threshold shift is the vacuum step of a blank, which is the same stack with a layer of HfO₂, less this stack's. The learned potential is poor for open 4f shells, so it melted Y in place of Dy, and only the DFT relaxation tells the two apart. There Dy is trivalent, with its 4f electrons held in the core, so their levels are left out of the gap.", "check_against_measurements": "This method missed its check: for six elements, differences between mean shifts were 0.32 V off, where 0.25 was allowed and predicting no change gives 0.44. That supports a large change's direction, and not its size. The other quantities are unchecked. Measured with Dy alone, in other stacks: about −0.25 V from a 1 nm cap, of which an unknown share reached the interface (Van Elshocht et al., Journal of Vacuum Science and Technology B 27, 209, 2009). No measured shift was compared for Mo.", "limits": "There is no silicon channel, gate metal or fixed charge, and the layer was put at the interface by hand. The potentials have no explicit long-range electrostatics. PET-MAD's energies favour large dipoles more than r²SCAN's do, so it probably exaggerates differences between layers. The slab's free faces can set its gap. The melt's height is fixed by an assumed volume for each oxide, which the added thickness mostly repeats.", "note": "This is one small glass. Its step scatters from glass to glass by 0.6 to 1.2 V, depending on the layer, so only the mean of many is a prediction. A state's shares are as our DFT code divides it among the atoms, and another division would give other shares.", "caution": "Some of these results are doubtful; see the notes after them.", "zero_of_the_shifts": "The blank only adds HfO₂ to HfO₂, which should shift nothing, yet its vacuum step lies 0.26 ± 0.05 V from that of the stack with no layer, for an unknown cause. So the zero of these shifts is unsure by about that much, and those from the blank were mostly more negative than the measured ones. This layer's mean shift is negative from the blank and positive from the stack with no layer, so the calculation doesn't show which way it moves a threshold.", "threshold_shift_of_all_cells_V": {"mean": -0.153, "standard_error": 0.077, "cells": 123, "mean_from_the_stack_with_no_layer": 0.105}, "r2SCAN": {"vacuum_step_hafnia_less_silica_eV": -0.23, "slab_gap_eV": 2.051, "highest_filled_state_shares": {"O": 0.95, "Si": 0.0, "Hf": 0.05, "Mo": 0.0, "Dy": 0.0}, "lowest_empty_state_shares": {"O": 0.39, "Si": 0.01, "Hf": 0.0, "Mo": 0.58, "Dy": 0.01}, "threshold_shift_V": -0.654, "largest_force_left_eV_per_angstrom": 0.329, "dopants": {"Dy": {"effective_coordination_number": 5.82, "oxygen_bond_angstrom": 2.264, "share_of_its_oxygens_on_Si": 0.4, "share_of_its_oxygens_on_Hf": 0.0}, "Mo": {"effective_coordination_number": 3.8, "oxygen_bond_angstrom": 1.775, "share_of_its_oxygens_on_Si": 0.13, "share_of_its_oxygens_on_Hf": 0.35}}, "Si_O_Si_bridges": 45, "oxygens_on_one_Si": 6, "O_O_bonds": 0}, "structure_from_the_learned_potentials": {"cell_angstrom": [10.5, 10.5, 30.0], "elements": "O Si O O O O Si O O O Si O O Si O O Si Si Si O O Si O O O Si Si O Si O O O Si O O Si Si O O Si O Si O Si O O O O Si Si O O Si O O Si O O Si O O O O O O O Si O O O Si O O O Hf O O O O O Hf O O Hf O O Hf O O O Hf O O O Hf O O O Hf O Hf O O O O O O O O O O O Hf O O Hf Hf Hf O O Hf O O Hf Hf Hf Hf Hf Hf Hf O O O Hf Hf Hf O O O O O O Hf O O O O Mo O Dy O O O Dy O O Mo O O O Mo O Mo O O O O O Mo O O Mo O", "tags": "01001000101100110111010010110011010010011000100000010010000101110110111111221222111211221221211221211122211212222211212222212122211111112111121211111111111111111111111111111", "positions_angstrom": [[7.891, 5.193, 6.256], [9.323, 1.847, 10.27], [6.822, 0.282, 7.986], [1.609, 0.13, 7.936], [4.026, 2.464, 9.708], [0.536, 1.276, 5.815], [8.693, 3.921, 6.92], [8.406, 7.182, 7.957], [1.595, 1.989, 10.221], [0.491, 7.145, 7.85], [8.914, 4.687, 10.016], [7.79, 1.823, 9.788], [2.058, 3.404, 5.306], [9.74, 7.282, 8.896], [9.742, 6.097, 10.026], [6.964, 8.84, 9.93], [4.563, 2.6, 8.195], [3.625, 9.466, 10.458], [2.912, 6.796, 11.867], [7.414, 4.978, 10.51], [5.439, 8.671, 7.689], [9.736, 9.443, 11.162], [3.94, 5.146, 5.168], [1.858, 6.798, 5.577], [2.78, 6.187, 10.357], [4.308, 0.776, 5.866], [6.021, 5.667, 10.919], [3.02, 0.288, 11.17], [6.03, 9.64, 8.84], [7.02, 7.79, 5.783], [6.128, 9.418, 12.564], [3.278, 2.815, 12.196], [7.302, 1.797, 8.252], [9.913, 8.708, 9.718], [4.41, 7.724, 5.422], [0.564, 7.515, 6.253], [6.985, 8.497, 11.531], [9.622, 7.086, 5.626], [4.414, 2.258, 5.117], [4.681, 3.422, 12.829], [9.488, 0.549, 11.239], [1.221, 1.483, 8.739], [6.127, 2.892, 8.292], [3.434, 6.524, 5.903], [6.436, 6.991, 11.804], [3.928, 3.719, 7.24], [5.436, 10.142, 5.509], [4.317, 1.161, 7.458], [8.194, 6.815, 6.377], [3.628, 3.622, 5.651], [8.135, 2.38, 6.968], [3.504, 8.404, 11.711], [0.884, 2.815, 6.235], [3.536, 6.479, 7.513], [10.107, 1.415, 8.915], [1.424, 10.497, 6.315], [8.848, 4.271, 8.481], [2.868, 0.084, 5.578], [5.616, 8.594, 6.072], [9.595, 3.394, 10.771], [0.703, 9.109, 5.996], [9.924, 9.934, 17.379], [3.896, 6.429, 13.04], [4.928, 10.209, 9.85], [10.112, 3.799, 6.147], [5.231, 4.549, 11.774], [3.698, 6.813, 9.103], [1.507, 2.741, 7.752], [5.175, 6.279, 9.634], [8.539, 8.696, 11.96], [3.064, 1.906, 10.885], [3.275, 8.413, 9.25], [1.35, 3.964, 19.368], [6.662, 8.576, 21.036], [10.128, 0.571, 23.353], [8.38, 9.955, 23.066], [10.134, 0.855, 21.231], [6.628, 9.633, 24.878], [8.379, 7.231, 22.874], [8.376, 1.982, 22.867], [3.08, 10.083, 19.543], [6.6, 3.369, 21.01], [1.351, 0.99, 19.292], [4.877, 8.486, 24.455], [10.225, 6.085, 21.028], [10.086, 8.627, 20.937], [1.376, 8.487, 24.459], [1.376, 4.709, 23.069], [3.156, 3.337, 21.009], [4.877, 9.956, 23.064], [8.377, 3.232, 24.453], [7.449, 2.212, 15.617], [8.378, 4.706, 23.067], [9.785, 3.82, 15.199], [8.369, 7.472, 20.703], [3.128, 1.94, 24.822], [3.132, 7.191, 24.831], [8.354, 7.614, 16.642], [6.627, 5.82, 23.358], [4.846, 8.94, 19.316], [10.156, 10.156, 19.512], [10.029, 3.354, 20.956], [4.875, 4.708, 23.067], [6.624, 7.192, 24.826], [6.626, 1.94, 24.82], [4.958, 0.903, 19.088], [7.099, 4.95, 14.484], [4.873, 7.233, 22.871], [6.619, 10.11, 17.467], [4.875, 1.982, 22.867], [10.124, 1.939, 24.826], [1.377, 9.957, 23.066], [3.127, 0.571, 23.352], [1.374, 7.235, 22.876], [3.2, 0.822, 21.171], [8.329, 2.221, 20.747], [8.379, 8.485, 24.457], [3.249, 4.792, 19.556], [3.126, 9.633, 24.879], [1.374, 1.984, 22.869], [4.876, 3.232, 24.452], [10.129, 9.632, 24.882], [10.124, 7.19, 24.835], [1.387, 7.56, 20.744], [10.127, 5.822, 23.36], [1.336, 2.341, 20.752], [1.375, 3.235, 24.455], [6.629, 0.569, 23.351], [3.126, 5.823, 23.359], [6.624, 10.05, 19.617], [1.375, 8.995, 19.261], [3.099, 8.617, 21.053], [6.556, 0.836, 21.221], [6.571, 4.817, 19.547], [4.866, 7.496, 20.757], [4.876, 2.211, 20.714], [6.626, 4.381, 24.88], [6.624, 6.051, 21.218], [10.474, 5.251, 17.428], [3.336, 10.248, 17.361], [4.449, 4.094, 14.358], [10.126, 4.38, 24.883], [9.898, 4.748, 19.449], [3.125, 4.381, 24.882], [5.196, 10.212, 15.182], [1.904, 6.562, 18.911], [3.07, 6.068, 21.187], [5.548, 5.157, 15.423], [5.149, 6.86, 15.456], [6.9, 0.68, 13.822], [1.666, 6.974, 15.805], [4.905, 6.124, 19.288], [8.269, 3.594, 19.13], [4.573, 8.378, 13.867], [8.354, 0.827, 19.344], [8.076, 9.931, 15.225], [8.345, 9.285, 16.859], [1.404, 6.804, 12.57], [0.572, 9.297, 12.095], [10.178, 8.306, 14.576], [1.586, 5.953, 17.192], [2.942, 4.832, 17.19], [8.269, 3.374, 14.602], [4.74, 2.043, 16.567], [4.877, 3.618, 19.211], [8.448, 2.363, 13.175], [8.303, 8.858, 19.093], [5.978, 4.71, 17.011], [4.897, 0.403, 16.883], [8.276, 6.091, 19.25], [2.448, 9.087, 14.286], [1.031, 8.318, 13.597], [5.664, 2.206, 13.057]]}, "structure_after_r2SCAN": {"cell_angstrom": [10.5, 10.5, 30.0], "elements": "O Si O O O O Si O O O Si O O Si O O Si Si Si O O Si O O O Si Si O Si O O O Si O O Si Si O O Si O Si O Si O O O O Si Si O O Si O O Si O O Si O O O O O O O Si O O O Si O O O Hf O O O O O Hf O O Hf O O Hf O O O Hf O O O Hf O O O Hf O Hf O O O O O O O O O O O Hf O O Hf Hf Hf O O Hf O O Hf Hf Hf Hf Hf Hf Hf O O O Hf Hf Hf O O O O O O Hf O O O O Mo O Dy O O O Dy O O Mo O O O Mo O Mo O O O O O Mo O O Mo O", "tags": "01001000101100110111010010110011010010011000100000010010000101110110111111221222111211221221211221211122211212222211212222212122211111112111121211111111111111111111111111111", "positions_angstrom": [[7.891, 5.193, 6.256], [9.343, 1.817, 10.268], [6.822, 0.282, 7.986], [1.609, 0.13, 7.936], [4.009, 2.437, 9.695], [0.536, 1.276, 5.815], [8.693, 3.921, 6.92], [8.406, 7.182, 7.957], [1.594, 1.949, 10.226], [0.491, 7.145, 7.85], [8.944, 4.68, 10.011], [7.806, 1.793, 9.787], [2.058, 3.404, 5.306], [9.74, 7.282, 8.896], [9.779, 6.08, 10.007], [6.983, 8.808, 9.868], [4.563, 2.6, 8.195], [3.601, 9.432, 10.462], [2.766, 6.682, 11.766], [7.445, 5.019, 10.467], [5.439, 8.671, 7.689], [9.78, 9.392, 11.216], [3.94, 5.146, 5.168], [1.858, 6.798, 5.577], [2.755, 6.12, 10.234], [4.308, 0.776, 5.866], [6.039, 5.7, 10.817], [3.044, 0.268, 11.197], [6.03, 9.64, 8.84], [7.02, 7.79, 5.783], [5.968, 9.399, 12.356], [3.266, 2.86, 12.158], [7.302, 1.797, 8.252], [9.92, 8.674, 9.747], [4.41, 7.724, 5.422], [0.564, 7.515, 6.253], [6.963, 8.492, 11.466], [9.622, 7.086, 5.626], [4.414, 2.258, 5.117], [4.756, 3.405, 12.612], [9.624, 0.505, 11.178], [1.221, 1.483, 8.739], [6.127, 2.892, 8.292], [3.434, 6.524, 5.903], [6.419, 6.981, 11.777], [3.928, 3.719, 7.24], [5.436, 10.142, 5.509], [4.317, 1.161, 7.458], [8.194, 6.815, 6.377], [3.628, 3.622, 5.651], [8.135, 2.38, 6.968], [3.391, 8.311, 11.653], [0.884, 2.815, 6.235], [3.536, 6.479, 7.513], [10.104, 1.458, 8.876], [1.424, 10.497, 6.315], [8.848, 4.271, 8.481], [2.868, 0.084, 5.578], [5.616, 8.594, 6.072], [9.588, 3.376, 10.777], [0.703, 9.109, 5.996], [9.509, 9.589, 16.939], [3.74, 6.268, 12.932], [4.912, 10.17, 9.846], [10.112, 3.799, 6.147], [5.214, 4.55, 11.565], [3.691, 6.833, 9.076], [1.507, 2.741, 7.752], [5.194, 6.352, 9.569], [8.482, 8.746, 11.953], [3.062, 1.882, 10.89], [3.244, 8.422, 9.216], [0.927, 3.629, 18.916], [6.247, 8.243, 20.573], [9.714, 0.24, 22.874], [7.967, 9.624, 22.587], [9.73, 0.535, 20.754], [6.215, 9.302, 24.399], [7.966, 6.901, 22.395], [7.962, 1.651, 22.388], [2.64, 9.748, 19.064], [6.194, 3.05, 20.551], [0.934, 0.656, 18.828], [4.464, 8.155, 23.976], [9.828, 5.759, 20.558], [9.684, 8.3, 20.478], [0.963, 8.156, 23.98], [0.963, 4.378, 22.59], [2.756, 3.021, 20.53], [4.464, 9.625, 22.584], [7.963, 2.902, 23.974], [7.547, 1.881, 15.505], [7.965, 4.376, 22.587], [10.218, 2.875, 15.027], [7.964, 7.135, 20.254], [2.715, 1.609, 24.343], [2.719, 6.861, 24.352], [8.024, 7.177, 16.288], [6.214, 5.49, 22.878], [4.424, 8.646, 18.852], [9.753, 9.823, 19.062], [9.614, 3.03, 20.509], [4.462, 4.377, 22.588], [6.211, 6.862, 24.347], [6.213, 1.61, 24.341], [4.672, 0.625, 18.589], [7.678, 4.63, 14.409], [4.46, 6.902, 22.392], [6.242, 9.738, 17.034], [4.462, 1.651, 22.387], [9.71, 1.608, 24.346], [0.963, 9.626, 22.587], [2.714, 0.24, 22.872], [0.961, 6.904, 22.397], [2.814, 0.501, 20.663], [7.918, 1.886, 20.281], [7.965, 8.154, 23.978], [2.841, 4.447, 19.07], [2.713, 9.302, 24.4], [0.96, 1.653, 22.39], [4.462, 2.902, 23.973], [9.716, 9.301, 24.403], [9.711, 6.859, 24.356], [0.974, 7.22, 20.275], [9.713, 5.492, 22.881], [0.926, 2.015, 20.286], [0.962, 2.904, 23.976], [6.216, 0.239, 22.872], [2.713, 5.492, 22.88], [6.24, 9.707, 19.169], [0.97, 8.646, 18.771], [2.672, 8.296, 20.575], [6.148, 0.513, 20.749], [6.172, 4.495, 19.085], [4.444, 7.177, 20.282], [4.485, 1.904, 20.259], [6.213, 4.05, 24.401], [6.202, 5.739, 20.739], [10.002, 4.84, 16.92], [2.951, 10.128, 16.908], [4.833, 4.09, 14.149], [9.713, 4.049, 24.403], [9.485, 4.402, 19.007], [2.712, 4.05, 24.403], [4.923, 10.118, 14.842], [1.441, 6.223, 18.343], [2.626, 5.75, 20.68], [6.043, 5.045, 15.127], [5.619, 6.726, 14.984], [6.681, 0.566, 13.685], [1.296, 6.443, 15.22], [4.474, 5.807, 18.811], [7.87, 3.25, 18.671], [4.546, 8.199, 13.685], [7.957, 0.48, 18.886], [7.66, 9.437, 14.815], [7.957, 8.864, 16.465], [1.241, 6.636, 12.371], [0.557, 9.136, 12.176], [10.017, 8.179, 14.522], [1.135, 5.493, 16.698], [2.448, 4.352, 16.767], [8.596, 2.891, 14.534], [4.51, 1.899, 16.174], [4.476, 3.294, 18.727], [8.457, 1.996, 13.043], [7.901, 8.505, 18.643], [6.034, 4.598, 16.773], [4.557, 0.264, 16.564], [7.886, 5.754, 18.807], [2.382, 8.731, 14.325], [0.939, 8.005, 13.656], [5.683, 2.139, 12.681]]}, "notes_on_the_results": {"known_limit": "Where our DFT code holds a lanthanide's 4f shell in the core, it uses pslibrary's PAW files with an added f projector. That projector was set by agreement with VASP, so a repeat in VASP isn't wholly independent. "}, "run_times": ["melt and quench of 2 cells with the learned potential PET-MAD, 64 runs (173 atoms): 3,286 to 8,444 s each on 4 vCPUs (AMD EPYC, Intel Xeon).", "r²SCAN relaxation in our DFT code, 126 runs (173 atoms): 131 to 970 s each on 16 vCPUs (AMD EPYC, Intel Xeon).", "HSE06 single point in our DFT code, 4 runs (173 atoms): 811 to 1,374 s each on 16 vCPUs (AMD EPYC, Intel Xeon)."]}